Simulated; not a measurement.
{"formula": "Cu3Ag5", "space_group": "P4mm", "property": "Bader charges", "method": {"name": "r²SCAN, with Bader's analysis of the density", "program": "our DFT code", "known_error": "In our tests on over 100 crystals, our DFT code's and VASP's mean charges of an element differed by 0.01 e in the median, and by about 0.3 e at most, in perchlorates, where our DFT code's match a calculation with all the electrons."}, "notes": ["Sites are numbered by element in the order of the structure's list, and are given only where an element's atoms differ by 0.05 e or more.", "A Bader charge is not an oxidation state: in a salt it's usually smaller, and in an alloy it also counts how the atoms share the space.", "Our own script averages the atoms' charges, and gives any maximum of the density on a bond between two like atoms of a non-metal or metalloid to those atoms.", "Electrons between the atoms, as in an electride, count as an atom's unless the density has a maximum there."], "structure": {"cell": {"a": 2.86, "c": 14.781}, "sites": [["Cu", "1a", 0, 0, 0], ["Cu", "1a", 0, 0, 0.4763], ["Cu", "1b", 0.5, 0.5, 0.0943], ["Ag", "1a", 0, 0, 0.2144], ["Ag", "1a", 0, 0, 0.738], ["Ag", "1b", 0.5, 0.5, 0.3567], ["Ag", "1b", 0.5, 0.5, 0.5958], ["Ag", "1b", 0.5, 0.5, 0.88]], "relaxed_in": "r²SCAN", "starting_structure": "a calculated one from the Open Quantum Materials Database"}, "values": {"mean_charges_e": {"Cu": 0.07, "Ag": -0.04}, "charges_of_unlike_sites_e": {"Cu1": 0.05, "Cu2": 0.12, "Cu3": 0.05, "Ag1": -0.05, "Ag2": 0.0, "Ag3": -0.06, "Ag4": -0.06, "Ag5": -0.05}, "mean_basin_volumes_Å3": {"Cu": 12.3, "Ag": 16.8}}, "ground_state": {"method": "r²SCAN", "program": "our DFT code", "energy_above_hull_meV_per_atom": 71, "magnetic_order": "none"}, "notes_on_the_results": {"notes": ["The remaining notes are on the crystal's structure and ground state.", "Another structure of this formula, one from OQMD in space group P4/mmm, lies 25 meV per atom below the crystal."]}, "run_times": {"this_property": ["Our DFT code, r²SCAN single point with Bader charges (8 atoms, 864 k-points): 1.8 min on 4 vCPUs (Intel Xeon)."]}}